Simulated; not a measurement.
{"material": "BaBi3", "space_group": "Pm-3m (221)", "method": "Plane-wave PAW DFT in our DFT code, on a perfect, fully ordered crystal, which may really be disordered, or stable only at another pressure or temperature. The main method, r²SCAN, relaxed it at 0 K within its space group, and searched its primitive cell for a lower electronic or magnetic state. Its Fermi surface is in r²SCAN, PBEsol, LAK (the meta-GGA of Lebeda, Aschebrock and Kümmel), HSE06 and r²SCAN with spin–orbit coupling, all from that structure and any moments, with no further search. Spin–orbit coupling is left out unless it's named. The interpolated bands were cut into sheets at a row of energies, for a thermal mean at 295 K, and Chambers's formula was summed over the electrons' semiclassical orbits on them, without magnetic breakdown. Except in any section on phonons, the scattering isn't calculated. Every state is assumed to have either the same mean free path λ or the same relaxation time, whose size then cancels from the weak-field Hall coefficient.", "definitions": "The Hall tensor R is that of E = (R B) × J, and is negative for electrons. Its mean is a third of its trace. The Hall density is 1/|eR|, from that mean, and counts the carriers only for a single round pocket. ρλ is the resistivity times an equal path, and its mean is that of the mean conductivity. The Hall mobility is the size of the mean R over the mean resistivity, so in an anisotropic metal it mixes directions. It's left out where the anisotropy is extreme, or puts it above the mobility for every choice of axes. The ballistic conductance is per area of the named plane. x lies along a, y in the plane of a and b, and z at right angles to both.", "tests": "Our tests, as shares of a Hall tensor's largest component (or of 0.5e-10 m³/C, if that is more), for assumed scattering: in the main method, finer meshes and sheets moved about 4,000 metals' tensors at 0 K by a median 0.3%, about one in 100 by over 10%, and the worst by 56%. Our own sum over the triangles stands in for the orbits where the usual sheets failed, where ρλ differs over tenfold between directions, or where the tensors at 0 and 295 K lie very far apart. In PBEsol, VASP with BoltzTraP2 repeated 131 cells of up to 8 atoms within a median 2.5% for equal paths and 5% for equal times, though a tenth were over about 20% off, and the worst 73%. The finer settings moved the mean transverse magnetoresistance at 100 T nm by a median 0.3% of itself and up to 20%, where it's over 0.001%. HSE06's k-mesh is twice as coarse as the others', and neither it nor the phonons' meshes were tested.", "lab_check": "Our Hall coefficients missed their lab check, which was fixed beforehand for equal paths. In 15 nonmagnetic compounds at room temperature, two of them silicides and none an aluminide, the main method's differed from the measured ones by a median 59%, with one sign wrong, and 5 of 14 elements' signs were wrong too. For equal times the compounds' differed by 57%, with no sign wrong. With the phonons' own scattering they differed by 39%, with no sign wrong, in the 14 that gave a value. Most of the measurements are of films or were read off figures, and three doubtful ones were left out. Other studies of three of our worst misses, which we looked for only afterwards, differ from those used by up to tenfold and lie nearer to ours, so these figures may overstate our errors up to twofold.", "series": ["The Ba–Bi system: Hall coefficients"], "doubts": ["Dispersion may matter to its structure, and was left out, so any weakly bound layers or chains may lie too far apart.", "Some of these results are doubtful; see the notes after them."], "with_the_phonons'_scattering": {"method": "The linearised Boltzmann equation was solved at 295 K, at each functional's own 0 K lattice and without spin–orbit coupling, with harmonic phonons and their couplings from density-functional perturbation theory. It leaves out thermal expansion, anharmonicity, defects and all other scattering. The mean free path is ρλ over the resistivity, averaged over three axes.", "by_method": {"PBEsol": {"Hall_coefficient_1e-10_m3_C": 2.53, "resistivity_uohm_cm": 39.4, "mean_free_path_nm": 3.29, "Hall_mobility_cm2_V_s": 6.4, "cell_lengths_A": [5.062, 5.062, 5.062]}}, "no_result": {"r²SCAN": "Its harmonic phonons have imaginary modes, of up to 3.3i meV, beside which the scattering has no converged value.", "RPBE": "Its harmonic phonons have imaginary modes, of up to 2i meV, beside which the scattering has no converged value."}, "the_resistivity's_lab_check": "This method missed its lab check. At room temperature the main method differed from the measured phonon-limited resistivities of 10 compounds by a factor of 1.6 on average (7 too low). Studies of one compound can differ by 70%. It differed from 16 less certain values, most of which include defects' resistance, by a factor of 1.9 on average (15 too low)."}, "Hall_coefficient_at_295_K_for_assumed_scattering_1e-10_m3_C": {"r²SCAN": {"equal_mean_free_paths": 1.27, "equal_relaxation_times": 1.31}, "PBEsol": {"equal_mean_free_paths": 1.53, "equal_relaxation_times": 1.55}, "LAK": {"equal_mean_free_paths": 1.35, "equal_relaxation_times": 1.32}, "HSE06": {"equal_mean_free_paths": 1.36, "equal_relaxation_times": 1.4}, "r²SCAN with spin–orbit coupling": {"equal_mean_free_paths": 4.59, "equal_relaxation_times": 4.57}}, "its_mean_for_equal_paths": {"sign": "All 5 methods with a value have it positive, though they share that assumption.", "range_across_methods_1e-10_m3_C": 3.32, "as_percent_of_their_mean_size": 160.0}, "from_that_mean": {"r²SCAN": {"sign": "as of holes", "Hall_density_1e22_per_cm3": 4.9, "Hall_density_per_atom": 1.67, "Hall_mobility_for_each_nm_of_path_cm2_V_s": 0.948}, "PBEsol": {"sign": "as of holes", "Hall_density_1e22_per_cm3": 4.08, "Hall_density_per_atom": 1.39, "Hall_mobility_for_each_nm_of_path_cm2_V_s": 1.12}, "LAK": {"sign": "as of holes", "Hall_density_1e22_per_cm3": 4.62, "Hall_density_per_atom": 1.57, "Hall_mobility_for_each_nm_of_path_cm2_V_s": 1.01}, "HSE06": {"sign": "as of holes", "Hall_density_1e22_per_cm3": 4.6, "Hall_density_per_atom": 1.57, "Hall_mobility_for_each_nm_of_path_cm2_V_s": 1.0}, "r²SCAN with spin–orbit coupling": {"sign": "as of holes", "Hall_density_1e22_per_cm3": 1.36, "Hall_density_per_atom": 0.463, "Hall_mobility_for_each_nm_of_path_cm2_V_s": 2.51}}, "by_band_in_r²SCAN_for_equal_paths": {"about": "The bands near the Fermi level, upwards in energy, but for those with next to no part. Two that a screw axis sticks together on a face of the zone count as one.", "bands": [{"percent_of_the_conductivity": 0.9, "part_of_the_mean_Hall_coefficient_1e-10_m3_C": 0.2}, {"percent_of_the_conductivity": 19.2, "part_of_the_mean_Hall_coefficient_1e-10_m3_C": 1.24}, {"percent_of_the_conductivity": 60.1, "part_of_the_mean_Hall_coefficient_1e-10_m3_C": 2.74}, {"percent_of_the_conductivity": 19.8, "part_of_the_mean_Hall_coefficient_1e-10_m3_C": -2.91}]}, "magnetoresistance": {"about": "The rise of the resistivity in a field, in % and to no finer than 0.001, for equal paths. It depends only on the field times the path. A mean is over fields and currents along x, y and z. These values have no lab check.", "transverse_mean": {"r²SCAN": {"100 T nm": 2.1, "1000 T nm": 45.0}, "PBEsol": {"100 T nm": 2.0, "1000 T nm": 45.0}, "LAK": {"100 T nm": 2.1, "1000 T nm": 46.0}, "HSE06": {"100 T nm": 2.0, "1000 T nm": 45.0}, "r²SCAN with spin–orbit coupling": {"100 T nm": 1.7, "1000 T nm": 29.0}}, "longitudinal_mean": {"r²SCAN": {"100 T nm": 0.89, "1000 T nm": 15.0}, "PBEsol": {"100 T nm": 0.82, "1000 T nm": 14.0}, "LAK": {"100 T nm": 0.9, "1000 T nm": 16.0}, "HSE06": {"100 T nm": 0.86, "1000 T nm": 15.0}, "r²SCAN with spin–orbit coupling": {"100 T nm": 0.74, "1000 T nm": 13.0}}}, "Fermi_surface": {"r²SCAN": {"rho_lambda_1e-16_ohm_m2": 13.4, "mean_speed_1e5_m_s": 10.4, "ballistic_conductance_1e15_S_m2": {"(001)": 0.555, "(110)": 0.548, "(111)": 0.561}}, "PBEsol": {"rho_lambda_1e-16_ohm_m2": 13.6, "mean_speed_1e5_m_s": 9.84, "ballistic_conductance_1e15_S_m2": {"(001)": 0.546, "(110)": 0.541, "(111)": 0.552}}, "LAK": {"rho_lambda_1e-16_ohm_m2": 13.4, "mean_speed_1e5_m_s": 10.6, "ballistic_conductance_1e15_S_m2": {"(001)": 0.558, "(110)": 0.551, "(111)": 0.563}}, "HSE06": {"rho_lambda_1e-16_ohm_m2": 13.6, "mean_speed_1e5_m_s": 11.3, "ballistic_conductance_1e15_S_m2": {"(001)": 0.549, "(110)": 0.543, "(111)": 0.556}}, "r²SCAN with spin–orbit coupling": {"rho_lambda_1e-16_ohm_m2": 18.3, "mean_speed_1e5_m_s": 7.75, "ballistic_conductance_1e15_S_m2": {"(001)": 0.405, "(110)": 0.407, "(111)": 0.416}}}, "at_0_K": {"Hall_coefficient_1e-10_m3_C": {"r²SCAN": {"equal_mean_free_paths": 1.21, "equal_relaxation_times": 1.29}}, "largest_change_of_a_component_with_finer_meshes_and_sheets_in_r²SCAN": {"equal_mean_free_paths": {"1e-10_m3_C": 0.001, "percent_of_the_largest_component": 0.1}, "equal_relaxation_times": {"1e-10_m3_C": 0.002, "percent_of_the_largest_component": 0.1}}}, "copper_calculated_likewise": {"Hall_coefficient_at_295_K_1e-10_m3_C": {"with_the_phonons'_scattering": {"r²SCAN": -0.399, "PBEsol": -0.389, "RPBE": -0.477}, "equal_mean_free_paths": {"r²SCAN": -0.357, "PBEsol": -0.358, "LAK": -0.35, "HSE06": -0.375}, "equal_relaxation_times": {"r²SCAN": -0.452, "PBEsol": -0.453, "LAK": -0.444, "HSE06": -0.472}}, "transverse_magnetoresistance_at_100_T_nm_percent": {"r²SCAN": 0.027, "PBEsol": 0.027, "LAK": 0.027, "HSE06": 0.028}}, "structure_in_r²SCAN": {"conventional_cell": {"lengths_A": [5.1465, 5.1465, 5.1465], "angles_deg": [90.0, 90.0, 90.0]}, "primitive_vectors_A": [[5.1465, 0.0, 0.0], [0.0, 5.1465, 0.0], [0.0, 0.0, 5.1465]], "fractional_sites": [["Ba", 0.0, 0.0, 0.0], ["Bi", 0.0, 0.5, 0.5], ["Bi", 0.5, 0.0, 0.5], ["Bi", 0.5, 0.5, 0.0]]}, "notes_on_the_results": {"doubts": ["Its lattice has imaginary harmonic phonons at 295 K in r²SCAN and RPBE, of up to 3.3i meV. Whether the real crystal keeps this structure wasn't calculated. In r²SCAN and RPBE the program warned that its phonons hadn't converged with their meshes.", "In r²SCAN its bands' parts of the mean Hall coefficient for equal paths nearly cancel, so unequal scattering could change even its sign."]}, "run_times": ["r²SCAN relaxation of the crystal, with a search for lower electronic states, in our DFT code (4 atoms): 27 s on 32 vCPUs (Intel Xeon).", "r²SCAN Fermi sheets at 295 K, with their orbits in a magnetic field, in our DFT code (4 atoms): 156 s on 16 vCPUs (Intel Xeon).", "r²SCAN Fermi sheets at 0 K, with their orbits in a magnetic field, in our DFT code, 2 runs (4 atoms): 24 to 26 s each on 16 vCPUs (AMD EPYC 9755, Intel Xeon).", "PBEsol Fermi sheets at 295 K, with their orbits in a magnetic field, in our DFT code (4 atoms): 166 s on 16 vCPUs (Intel Xeon).", "LAK Fermi sheets at 295 K, with their orbits in a magnetic field, in our DFT code (4 atoms): 96 s on 16 vCPUs (AMD EPYC).", "HSE06 Fermi sheets at 295 K, with their orbits in a magnetic field, in our DFT code (4 atoms): 166 s on 16 vCPUs (Intel Xeon).", "r²SCAN with spin–orbit coupling Fermi sheets at 295 K, with their orbits in a magnetic field, in our DFT code (4 atoms): 119 s on 16 vCPUs (AMD EPYC 9755).", "r²SCAN phonons and their Hall coefficient, in our DFT code (4 atoms): 472 s on 32 vCPUs (Intel Xeon).", "PBEsol relaxation of the crystal, with a search for lower electronic states, in our DFT code (4 atoms): 14 s on 32 vCPUs (AMD EPYC).", "PBEsol phonons and their Hall coefficient, in our DFT code (4 atoms): 385 s on 32 vCPUs (Intel Xeon).", "RPBE relaxation of the crystal, with a search for lower electronic states, in our DFT code (4 atoms): 20 s on 32 vCPUs (Intel Xeon).", "RPBE phonons and their Hall coefficient, in our DFT code (4 atoms): 545 s on 32 vCPUs (Intel Xeon)."]}